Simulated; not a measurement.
{"series": "Loss of OEt from Al(OEt)Z2 as a radical, in the gas", "what_changes": "the ligand Z, which stays", "about": "These values are gathered from the members' own records, and the series may have further members that aren't given here. A pair of members is compared in the methods that have both. The methods disagree on it if two put it in opposite orders, each by more than any stated margin, and it's otherwise too close to tell if one is within that margin. Signs are counted likewise. A percentage is null where the mean size is within the margin. Agreement between methods doesn't show that they're right.", "quantities": [{"quantity": "the reaction's enthalpy at 298 K, in kJ/mol", "methods_and_checks": ["Single points, in Gaussian bases, on PBE0-D3(BJ) structures, with shared vibrational and spin–orbit terms. CCSD(T) is in a triple-zeta basis, with MP2's correction to quadruple zeta. A member may never have been made. The check that follows covers only the members that are marked as within it. On 36 measured main-group bond enthalpies (nearly all to H, halogens or alkyls, and none of them to Ga or In), ωB97M-V is off by a mean of 10 kJ/mol (3.1%), and passes the marks that were set beforehand."], "members": [{"member": "AlH2(OEt) (Z = H)", "ωB97M-V": 484.2, "PBE0-D3(BJ)": 452.6, "r²SCAN-D4": 452.8, "ωB97M(2)": 486.0, "CCSD(T)": 489.1}, {"member": "AlMe2(OEt) (Z = Me)", "ωB97M-V": 489.8, "PBE0-D3(BJ)": 456.7, "r²SCAN-D4": 457.0, "ωB97M(2)": 490.4, "CCSD(T)": 494.6}, {"member": "AlCl2(OEt) (Z = Cl)", "ωB97M-V": 470.7, "PBE0-D3(BJ)": 440.0, "r²SCAN-D4": 440.0, "ωB97M(2)": 471.3, "CCSD(T)": 479.2}, {"member": "Al(OEt)3 (Z = OEt, ethoxo)", "ωB97M-V": 481.3, "PBE0-D3(BJ)": 447.0, "r²SCAN-D4": 445.7, "ωB97M(2)": 474.8, "CCSD(T)": 484.2}], "agreement": {"margin": 4.0, "all methods": {"on_each_member's_sign": {"agree": 4, "disagree": 0}, "on_each_pair's_order": {"agree": 4, "disagree": 0, "too_close_to_tell": 2}}, "PBE0-D3(BJ) against ωB97M-V": {"on_each_member's_sign": {"agree": 4, "disagree": 0}, "on_each_pair's_order": {"agree": 5, "disagree": 0, "too_close_to_tell": 1}, "mean_difference": -32.4, "mean_absolute_difference_as_percent_of_the_mean_size": 6.7, "mean_absolute_difference_in_changes_between_members_as_percent_of_their_mean_size": 20.4}, "r²SCAN-D4 against ωB97M-V": {"on_each_member's_sign": {"agree": 4, "disagree": 0}, "on_each_pair's_order": {"agree": 5, "disagree": 0, "too_close_to_tell": 1}, "mean_difference": -32.6, "mean_absolute_difference_as_percent_of_the_mean_size": 6.8, "mean_absolute_difference_in_changes_between_members_as_percent_of_their_mean_size": 26.7}, "ωB97M(2) against ωB97M-V": {"on_each_member's_sign": {"agree": 4, "disagree": 0}, "on_each_pair's_order": {"agree": 4, "disagree": 0, "too_close_to_tell": 2}, "mean_difference": -0.875, "mean_absolute_difference_as_percent_of_the_mean_size": 0.5, "mean_absolute_difference_in_changes_between_members_as_percent_of_their_mean_size": 41.4}, "CCSD(T) against ωB97M-V": {"on_each_member's_sign": {"agree": 4, "disagree": 0}, "on_each_pair's_order": {"agree": 5, "disagree": 0, "too_close_to_tell": 1}, "mean_difference": 5.28, "mean_absolute_difference_as_percent_of_the_mean_size": 1.1, "mean_absolute_difference_in_changes_between_members_as_percent_of_their_mean_size": 28.1}}}, {"quantity": "the length of the bond that breaks, in Å", "methods_and_checks": ["Relaxed in PBE0-D3(BJ), in the DFT code. On 33 measured gas-phase bond lengths, PBE0-D3(BJ) is off by a mean of 0.009 Å (0.5%), and passes the marks that were set beforehand."], "members": [{"member": "AlH2(OEt) (Z = H)", "PBE0-D3(BJ)": 1.687}, {"member": "AlMe2(OEt) (Z = Me)", "PBE0-D3(BJ)": 1.698}, {"member": "AlCl2(OEt) (Z = Cl)", "PBE0-D3(BJ)": 1.665}, {"member": "Al(OEt)3 (Z = OEt, ethoxo)", "PBE0-D3(BJ)": 1.682}]}]}